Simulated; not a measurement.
{"formula": "CuInS2", "space_group": "I-42d", "property": "infrared spectrum", "method": {"name": "r²SCAN, from the harmonic vibrations at Γ and the Born charges", "program": "dft", "known_error": "In our tests of r²SCAN on 200 measured infrared and Raman lines of 41 crystals, half of the frequencies were within 1.6% and nine in ten within 7%, soft ones worst, but no intensity was compared with a measurement."}, "notes": ["By symmetry, the optical modes are A1 + 3B1, seen in Raman spectra alone; 3B2 + 6E, seen in both Raman and infrared spectra; and 2A2, seen in neither.", "The lines are at their harmonic, transverse frequencies. Stability away from Γ wasn't calculated. Only some are described one by one, mostly the strongest. Intensities are areas, averaged over directions and for a mole of the formula as it's written. A relative one has the largest as 100, and is null where symmetry forbids the line. Brackets give the direction of the field that is absorbed. Only the main shares of the kinetic energy are given. A line with no motion named may still stretch bonds.", "The remaining notes are on the crystal's structure and ground state.", "r²SCAN puts Cu's and Ag's filled d levels too high, so such a compound's gap is typically 0.6 to 1.1 eV too narrow, and can close."], "values": {"infrared_active_lines": 9, "strongest_line_cm-1": 240, "its_intensity_km_per_mol": 296, "total_intensity_km_per_mol": 987, "highest_polar_longitudinal_frequency_cm-1": 339, "lines": [{"frequency_cm-1": 72, "symmetry": "E (⊥ c)", "relative_intensity": 0, "raman_active": true, "kinetic_energy": "Cu 61%, In 26%"}, {"frequency_cm-1": 230, "symmetry": "B2 (∥ c)", "relative_intensity": 67, "raman_active": true, "kinetic_energy": "S 74%, Cu 19%", "motion": "stretches Cu–S"}, {"frequency_cm-1": 240, "symmetry": "E (⊥ c)", "relative_intensity": 100, "raman_active": true, "kinetic_energy": "S 78%", "motion": "stretches Cu–S"}, {"frequency_cm-1": 292, "symmetry": "E (⊥ c)", "relative_intensity": 77, "raman_active": true, "kinetic_energy": "S 81%, In 16%", "motion": "stretches Cu–S"}, {"frequency_cm-1": 311, "symmetry": "E (⊥ c)", "relative_intensity": 34, "raman_active": true, "kinetic_energy": "S 86%"}, {"frequency_cm-1": 318, "symmetry": "B2 (∥ c)", "relative_intensity": 53, "raman_active": true, "kinetic_energy": "S 89%"}, {"frequency_cm-1": 320, "symmetry": "B1", "relative_intensity": null, "raman_active": true, "kinetic_energy": "S 88%"}], "all_absorbing_lines_cm-1": [72, 80, 87, 137, 230, 240, 292, 311, 318], "their_relative_intensities": [0, 1, 0, 0, 67, 100, 77, 34, 53]}, "structure": {"cell": {"a": 5.521, "c": 11.132}, "sites": [["Cu", "4a", 0, 0, 0], ["In", "4b", 0, 0, 0.5], ["S", "8d", 0.2217, 0.25, 0.125]], "relaxed_in": "r²SCAN", "starting_structure": "a measured one from the Crystallography Open Database"}, "measured": ["The measured highest infrared-active phonon that isn't an LO mode is 328 cm⁻¹, by infrared spectroscopy (quoted by Syrbu et al., Fizika i Tekhnika Poluprovodnikov, 1997).", "A measured frequency includes anharmonicity, which a harmonic one leaves out, and a mode that the measurement doesn't see can lie higher."], "ground_state": {"method": "r²SCAN", "program": "dft", "energy_above_hull_meV_per_atom": 0, "magnetic_order": "none"}, "notes_on_the_results": {"notes": ["The Born charges, as means over directions and each element's atoms, are 0.88 for Cu, 2.90 for In and −1.89 for S."]}, "run_times": {"this_property": ["r²SCAN DFPT Γ-point phonons, permittivity and Born charges with their ground state (8 atoms, 245 k-points): 17 min on 16 vCPUs (AMD EPYC).", "r²SCAN DFPT permittivity and Born charges with their ground state (8 atoms, 972 k-points, 7,200-point k-mesh for the field's response in a reduced basis): 9.3 min on 32 vCPUs (AMD EPYC).", "Together these used 9.4 vCPU-hours."]}}